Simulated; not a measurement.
{"material": "amorphous Hf₄₂Y₂₆Zr₁₉Sc₁₃ oxide", "family": "amorphous high-κ oxides", "design": {"base": "Hf", "second": "Y", "second_percent": 26, "third": "Sc", "third_percent": 13, "fourth": "Zr", "fourth_percent": 19, "nitrogen": 0}, "nominal_atomic_percent": {"Hf": 14.97, "O": 64.35, "Sc": 4.63, "Y": 9.27, "Zr": 6.77}, "method": "One cell of this glass, which learned potentials quenched from the melt and DFT then relaxed. One cell's values scatter about the glass's. Springs kept the hot anions from pairing. So fast a quench leaves more disorder than a real glass has, and the composition may really crystallise or unmix. VASP then calculated the cells in r²SCAN+rVV10 at one k-point, without spin. A cell counts as relaxed if no force is over 0.15 eV/Å. A learned potential proposes how the ions follow a strain or a field, and directions in which it slides are pinned. That can leave one cell's modulus a fifth too high. The moduli are Voigt's averages, an upper bound. Neighbours are counted within 1.32 times the cation's usual distance to its three nearest anions, and their means are over the cations. The mean bond length averages each kind of bond's median. The formation energy is from the elements' crystals and molecules, whose runs had their own cutoff and k-meshes, with no correction. The electrons' responses are plain r²SCAN's. The spectrum is of independent electrons on a finer mesh, with the empty bands raised by HSE06's shift. Tauc's line is fitted where α is 30,000 to 200,000 per cm, and no gap is given where it ends well below the cells' lowest transitions. The index is at 633 nm, from ε∞ in a finite field, with that spectrum's dispersion.", "check_against_measurements": {"summary": "Against measurements on dense films and bulk glasses of oxides and oxynitrides, this method's mean error, and its root-mean-square error in a change, were: density 1% low and 5% (45 cases); Young's modulus 18% low and 21% (29 cases); index 1% high and 3% (34 cases); dielectric constant κ 3% low and 37% (76 cases); Tauc gap 13% low and 23% (31 cases, and 1 with no value). Over amorphous materials of all sorts, they were 1% high and 2% for 50 bond lengths, and 1% high and 13% for 53 coordination numbers. No formation energy or thermal conductivity was compared.", "properties": {"density": {"bar": "met", "least_change_taken_as_resolved": "12%"}, "Young's modulus": {"bar": "missed, with an error in a change of 21% (23% among films), against a bar of 11% and 64% for predicting no change", "least_change_taken_as_resolved": "26%"}, "refractive index": {"bar": "missed, with an error in a change of 4.1% among films, against a bar of 3.5% and 19% for predicting no change", "least_change_taken_as_resolved": "7%"}, "dielectric constant κ": {"bar": "missed, with an error in a change of 37% (45% among films), against a bar of 15% and 90% for predicting no change", "least_change_taken_as_resolved": "57%"}, "Tauc gap": {"bar": "missed, with an error in a change of 23%, against a bar of 9% and 39% for predicting no change", "least_change_taken_as_resolved": "26%"}, "mean bond length": {"bar": "missed, with an error in a change of 2.7% among films, against a bar of 2% and 22% for predicting no change", "least_change_taken_as_resolved": "4%"}, "mean coordination number": {"bar": "missed, with an error in a change of 13% (15% among films), against a bar of 10% and 69% for predicting no change", "least_change_taken_as_resolved": "17%"}}}, "atoms_in_the_cell": {"Hf": 15, "O": 63, "Sc": 5, "Y": 9, "Zr": 6}, "density_g_per_cm3": 7.331, "youngs_modulus_gpa": 151.372, "mean_coordination": 6.886, "mean_bond_length_angstrom": 2.189, "formation_energy_ev_per_atom": -3.791, "static_dielectric_constant": 23.66, "refractive_index": 2.125, "tauc_gap_ev": 5.224, "bulk_modulus_gpa": 128.614, "shear_modulus_gpa": 58.048, "electronic_dielectric_constant": 4.38, "hse06_gap_between_levels_at_gamma_ev": 5.111, "failures": [], "structure_from_the_learned_potential": {"cubic_cell_side_angstrom": 10.619, "positions_angstrom": {"Hf": [[3.453, 5.326, 5.672], [8.883, 3.616, 5.598], [1.305, 3.373, 4.15], [4.966, 8.247, 4.961], [8.755, 8.511, 3.025], [1.523, 8.431, 4.59], [3.231, 10.069, 7.028], [0.543, 3.194, 0.054], [5.788, 7.997, 1.755], [5.625, 4.953, 0.261], [6.234, 5.263, 7.606], [5.545, 2.839, 2.676], [8.544, 2.981, 8.805], [3.349, 0.271, 3.338], [6.599, 5.57, 3.994]], "O": [[3.07, 7.29, 5.17], [2.327, 3.399, 5.909], [4.067, 3.975, 9.606], [1.417, 8.956, 6.608], [10.185, 1.832, 1.394], [2.381, 5.076, 3.936], [5.066, 4.101, 4.314], [9.166, 10.372, 4.033], [5.102, 9.012, 6.927], [6.634, 6.857, 0.2], [3.44, 9.717, 5.032], [9.979, 9.655, 1.737], [4.978, 9.331, 0.409], [0.89, 9.788, 10.106], [4.098, 6.465, 0.495], [4.96, 1.472, 4.189], [7.033, 9.636, 8.885], [1.234, 4.112, 8.828], [4.606, 4.077, 6.915], [10.118, 1.914, 9.396], [9.752, 9.809, 7.815], [7.359, 2.531, 4.519], [3.089, 9.027, 8.746], [4.322, 1.146, 1.683], [9.623, 8.212, 10.041], [6.995, 4.606, 9.4], [5.702, 2.802, 0.548], [2.113, 1.867, 10.271], [7.096, 8.646, 4.861], [7.106, 0.297, 6.331], [2.058, 4.554, 0.596], [1.478, 7.109, 10.03], [2.102, 9.966, 2.03], [1.581, 7.301, 2.713], [4.497, 1.254, 6.923], [4.834, 6.763, 3.147], [10.215, 6.902, 7.861], [7.213, 7.005, 7.978], [7.274, 9.538, 1.779], [9.315, 4.167, 10.56], [0.012, 4.73, 5.341], [1.858, 0.876, 7.397], [5.401, 6.359, 5.709], [9.038, 4.581, 7.637], [10.214, 2.212, 4.364], [7.111, 4.638, 5.849], [7.526, 1.321, 9.81], [4.2, 4.181, 1.899], [0.223, 4.194, 2.492], [8.606, 4.944, 3.819], [7.29, 7.129, 2.886], [4.739, 0.83, 9.55], [4.706, 6.17, 8.602], [10.208, 7.797, 4.472], [6.717, 4.525, 2.13], [2.362, 5.858, 7.336], [7.131, 1.558, 2.177], [1.224, 10.464, 4.445], [9.693, 7.034, 1.903], [6.759, 2.715, 7.604], [2.088, 1.901, 3.052], [5.041, 9.456, 3.213], [9.292, 2.17, 6.935]], "Sc": [[3.567, 2.852, 0.54], [0.54, 8.149, 0.98], [10.479, 5.952, 3.4], [0.394, 5.207, 7.286], [3.028, 5.861, 2.162]], "Y": [[8.663, 6.341, 9.641], [8.741, 3.413, 2.167], [7.906, 8.829, 6.944], [9.375, 10.463, 10.081], [7.0, 0.228, 4.089], [2.915, 10.395, 10.558], [2.934, 2.691, 7.943], [10.597, 0.56, 6.312], [5.333, 8.165, 9.094]], "Zr": [[2.778, 5.653, 9.456], [5.672, 2.703, 5.78], [0.715, 8.435, 8.533], [0.12, 0.554, 2.859], [6.241, 0.748, 8.094], [6.122, 0.593, 0.595]]}}, "structure_relaxed_by_dft": {"cubic_cell_side_angstrom": 10.6, "positions_angstrom": {"Hf": [[3.461, 5.303, 5.64], [8.86, 3.609, 5.568], [1.306, 3.366, 4.141], [4.959, 8.227, 4.961], [8.739, 8.493, 3.033], [1.526, 8.418, 4.567], [3.226, 10.039, 7.015], [0.544, 3.202, 0.065], [5.778, 7.979, 1.753], [5.615, 4.934, 0.239], [6.244, 5.255, 7.58], [5.537, 2.827, 2.676], [8.533, 2.986, 8.783], [3.348, 0.266, 3.331], [6.577, 5.558, 3.975]], "O": [[3.07, 7.268, 5.148], [2.333, 3.374, 5.885], [4.06, 3.971, 9.594], [1.414, 8.927, 6.588], [10.135, 1.799, 1.358], [2.376, 5.056, 3.91], [5.033, 4.096, 4.309], [9.143, 10.36, 4.056], [5.102, 8.991, 6.915], [6.627, 6.848, 0.203], [3.426, 9.688, 5.019], [9.972, 9.634, 1.766], [4.965, 9.315, 0.414], [0.895, 9.79, 10.103], [4.102, 6.462, 0.491], [4.929, 1.459, 4.185], [7.006, 9.647, 8.902], [1.228, 4.121, 8.824], [4.603, 4.068, 6.91], [10.118, 1.926, 9.361], [9.731, 9.793, 7.807], [7.32, 2.531, 4.474], [3.09, 9.005, 8.735], [4.316, 1.135, 1.68], [9.609, 8.231, 10.04], [6.996, 4.59, 9.381], [5.696, 2.79, 0.546], [2.104, 1.868, 10.262], [7.096, 8.621, 4.859], [7.062, 0.311, 6.308], [2.067, 4.554, 0.598], [1.485, 7.108, 10.036], [2.125, 9.89, 2.042], [1.564, 7.268, 2.71], [4.474, 1.244, 6.912], [4.827, 6.745, 3.142], [10.198, 6.88, 7.891], [7.205, 7.005, 7.974], [7.266, 9.522, 1.778], [9.294, 4.168, 10.53], [0.024, 4.712, 5.318], [1.854, 0.863, 7.388], [5.392, 6.343, 5.706], [9.005, 4.573, 7.578], [10.161, 2.232, 4.305], [7.087, 4.622, 5.814], [7.523, 1.352, 9.784], [4.197, 4.175, 1.892], [0.224, 4.169, 2.447], [8.595, 4.934, 3.805], [7.276, 7.116, 2.89], [4.717, 0.841, 9.528], [4.718, 6.141, 8.599], [10.187, 7.778, 4.464], [6.703, 4.515, 2.121], [2.366, 5.83, 7.314], [7.116, 1.544, 2.166], [1.22, 10.452, 4.441], [9.663, 7.014, 1.886], [6.751, 2.725, 7.585], [2.07, 1.884, 3.031], [5.047, 9.435, 3.22], [9.272, 2.162, 6.903]], "Sc": [[3.565, 2.842, 0.546], [0.558, 8.142, 0.995], [10.453, 5.929, 3.377], [0.38, 5.198, 7.272], [3.019, 5.838, 2.134]], "Y": [[8.65, 6.351, 9.675], [8.716, 3.39, 2.162], [7.883, 8.826, 6.94], [9.383, 10.478, 10.112], [6.972, 0.215, 4.073], [2.921, 10.371, 10.547], [2.923, 2.685, 7.936], [10.569, 0.549, 6.308], [5.325, 8.141, 9.085]], "Zr": [[2.768, 5.655, 9.424], [5.651, 2.689, 5.769], [0.702, 8.44, 8.524], [0.102, 0.577, 2.873], [6.222, 0.765, 8.082], [6.123, 0.584, 0.578]]}}, "run_times": ["melt and quench on the learned potential PET-MAD-S 1.6 (with VASP's single points, to correct its pressure), 6 runs (98 to 101 atoms): 6,652 to 18,225 s each on 4 vCPUs (AMD EPYC, Intel Xeon).", "r²SCAN+rVV10 relaxation in VASP, 6 runs (98 to 101 atoms): 299 to 1,102 s each on 16 vCPUs (AMD EPYC, Intel Xeon).", "r²SCAN response to a field in VASP, 4 runs (98 to 101 atoms): 926 to 2,684 s each on 16 vCPUs (AMD EPYC).", "r²SCAN+rVV10 force constants in VASP, 4 runs (98 to 101 atoms): 387 to 1,314 s each on 16 vCPUs (AMD EPYC).", "r²SCAN+rVV10 elastic constants in VASP, with no result: 1,843 s on 16 vCPUs (AMD EPYC).", "HSE06 levels in VASP, 4 runs (98 to 101 atoms): 183 to 433 s each on 16 vCPUs (AMD EPYC, Intel Xeon).", "r²SCAN optical spectrum in VASP, 4 runs (98 to 101 atoms): 534 to 1,201 s each on 16 vCPUs (AMD EPYC, Intel Xeon).", "r²SCAN+rVV10 elastic constants in VASP, 5 runs (98 to 101 atoms): 869 to 1,705 s each on 16 vCPUs (AMD EPYC, Intel Xeon)."]}